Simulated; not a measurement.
{"formula": "Sr2Eu(PO4)2", "space_group": "R-3m", "property": "magnetic ground state among collinear orders", "method": {"name": "r²SCAN", "program": "dft", "known_error": "On compounds whose moments are Eu's in our tests, it told rightly whether a magnet has a net moment or is an antiferromagnet in 40 of 65, gave a net moment to 25 of the 51 antiferromagnets, and gave moments to all 6 that have no magnetic order. Its competing phases and elements may have used any of our builds. Put on one zero, their energies agreed within 0.13 meV per atom in nine of ten, but about one magnetic run in fifty ended in another state."}, "notes": ["The moments are spins alone, and a site's is that within a sphere whose radius is about 0.4 of its atom's shortest bond.", "r²SCAN can make the volume of a compound of divalent Eu 5% too small.", "r²SCAN puts europium's filled 4f states too high, so the real gap may be much wider than r²SCAN's."], "caution": "Some of these results are doubtful; see the notes after them.", "structure": {"cell": {"a": 5.391, "c": 19.838}, "sites": [["Sr", "6c", 0, 0, 0.2067], ["Eu", "3a", 0, 0, 0], ["P", "6c", 0, 0, 0.4068], ["O", "6c", 0, 0, 0.3296], ["O", "18h", 0.156, 0.844, 0.5667]], "relaxed_in": "r²SCAN", "starting_structure": "a calculated one from the Open Quantum Materials Database"}, "values": {"magnetic_order": "ferromagnetic", "kind_of_order_is_decided_in_this_method": false, "net_moment_μB_per_formula_unit": 7.0, "magnetisation_T": 0.49, "site_moments_μB": {"Eu": 6.82}, "list_of_orders": [{"order": "parallel spins", "energy_meV_per_magnetic_atom": 0}, {"order": "spins opposed in none of the Eu–Eu pairs at 5.39 Å and all at 7.31 Å", "energy_meV_per_magnetic_atom": 0.0}, {"order": "spins opposed in 2/3 of the Eu–Eu pairs at 5.39 Å and 1/3 at 7.31 Å", "energy_meV_per_magnetic_atom": 0.4}, {"order": "spins opposed in 2/3 of the Eu–Eu pairs at 5.39 Å and 2/3 at 7.31 Å", "energy_meV_per_magnetic_atom": 0.4}]}, "ground_state": {"method": "r²SCAN", "program": "dft", "energy_above_hull_meV_per_atom": 12}, "notes_on_the_results": {"notes": ["By their coarse meshes of k-points, the list's energies can be several meV off.", "The lowest orders that were compared lie within 1 meV per magnetic atom of each other, so in this method the crystal would order only below about 10 K, if at all, unless other pairs of spins couple more strongly.", "The magnetic order is undecided, since the lowest states are too close to rank with confidence. One of them has opposed spins and no net moment, and the values are for another.", "This is the lowest state found from four collinear starts. The list's distances and energies, per Eu, are from rougher runs with fewer k-points, on the structure relaxed from parallel spins. With the full k-points, and relaxed only where that promised a gain, the best other state lies within 0.1 meV per Eu of it. The gap depends on the order: in r²SCAN and on the same k-points, another state, with opposed spins and no net moment, has a gap that is 0.12 eV wider."]}}